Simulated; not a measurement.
{"property": "core-level binding energies and their shifts (XPS)", "surface": "α-cristobalite SiO₂(101) with 4.9 single silanols per nm²", "species": "HfBr4 (hafnium tetrabromide), adsorbed whole. Its Hf is bonded to 2 O of the surface. It accepts 3 hydrogen bonds.", "structure_from": "r²SCAN+rVV10 in our DFT code relaxed it, after a search with a learned potential. It's the lowest structure found in which the adsorbate stays whole, and its reactions, which may lead lower, weren't searched for. In that functional it lies at -1.11 eV from the clean slab and the free adsorbate.", "series": ["Core levels after adsorption of compounds of Hf on α-cristobalite SiO₂(101) with 4.9 single silanols per nm², changing the ligands", "Core levels after adsorption of the compounds MBr4 on α-cristobalite SiO₂(101) with 4.9 single silanols per nm², changing the central atom M", "Core levels after adsorption of HfBr4 on hydroxylated crystalline oxides, changing the oxide", "Core levels after adsorption of HfBr4 on the metals, nitrides and oxides that meet in selective deposition, changing the surface"], "slab": "The slab was cut from the bulk crystal, with two sheets of tetrahedra. Its lowest layers are held at the bulk's places, and their cut bonds are capped with H. Its top was annealed with the learned potential PET-MAD-S 1.6, and r²SCAN+rVV10 then chose among several forms. Here its cell has 64 O, 32 Si, 16 H, Hf and 4 Br in all, on 1.63 nm², which makes 0.61 of the added species per nm².", "definition": "A binding energy is the energy that takes one electron out of that atom's core shell, with the other electrons relaxed and the nuclei held, as in the main line of an X-ray photoelectron spectrum (XPS). It counts from the clean face's vacuum level, with the substrate's own lines held where they are on the clean face, as spectra are aligned in practice. A measured spectrum counts from the sample's Fermi level, and so lies several eV lower, so it's the distances between the lines here, the substrate's included, that compare with one. A shift is this line less the other, so that a positive one is a higher binding energy. Its initial-state part is the change in the depth of the shell's Kohn–Sham level without a hole, and its final-state part is the rest, which is negative where the hole is better screened. Satellites, multiplets and vibrations are left out.", "method": "Plane-wave PAW DFT in VASP 6.6.1, in r²SCAN, HSE06 and PBEsol, all on that one structure, with a cutoff of 450 eV, real-space projectors, Gaussian smearing of 0.05 eV, the Γ point, and the Coulomb kernel cut off across the vacuum. The PAW files are O, Si_GW, H, Hf_sv_GW and Br_GW. Each energy is the difference of two self-consistent total energies, with and without the hole (ΔSCF). The hole is spherical and has no spin, and the rest of the core is frozen. The runs have no spin. The electron leaves the slab. Our own classical correction turns the thin slab, with a hole in every cell, into a thick solid with one hole. It treats the hole as a charge in a layered dielectric (after Komsa and Pasquarello, Phys. Rev. Lett. 110, 095505, 2013), whose permittivity is the slab's own answer to a field in r²SCAN. With a hole the bands' fillings are held, with few or no empty bands, so VASP's warnings of too few bands and of their order are expected. The energy is minimised until a step gains under 3 meV, or for at most 16 steps (twice, if those still gain over 30), in PBEsol from the ground state's orbitals, and then in each other functional from the last one's. That aims at the state which grows out of the ground state, though where the hole pulls an empty level down, electrons can drift into it. Charges are Bader's, from critic2, and count the hole's own. They're only a rough guide to a shift, since a hole makes its atom's basin swell, and the border between two atoms of one element moves easily. So a species' gain of Bader electrons overstates what the hole draws from the slab, most of all where its atom is bonded to the surface. A bond here is a distance within about 0.4 Å of the sum of two covalent radii.", "scale": "The calculation gives only differences, so each functional is made to match one measured line of each element, which no shift depends on: Hf 4f7/2 at 14.2 eV from the Fermi level in hafnium (as given by the X-Ray Data Booklet), with HSE06 made to match r²SCAN on HfCl4 gas instead; Br 3d5/2 at 77.36 eV in HBr gas (as given by Beach, 1985); O 1s at 539.9 eV in H2O gas (as given by Ozaki et al., 2016); Si 2p3/2 at 107.1 eV in SiH4 gas (our estimate from the 107.3 eV that Ozaki et al., 2016 give for Si 2p, which we take for the doublet's centre). ", "known_errors": "Our lab check was on OH, water and small molecules on oxides, half of them on TiO₂. r²SCAN missed 14 measured shifts between two lines of one element in one sample by 0.30 eV on average, or 11% of their mean size (HSE06 by 0.31 eV and PBEsol by 0.29 eV), and by 1.1 at most, and had the right sign in 14 of the 14 of 0.2 eV or more. It missed 4 distances between lines of unlike elements by 0.34 eV on average, or 0.16% (HSE06 by 0.26 eV and PBEsol by 0.53 eV), and by 0.5 at most. That met our own marks. It had no case like this one, with such a species on this sort of substrate, so these values' errors may be larger. A transition metal's own line in a compound is less sure: r²SCAN missed 6 measured shifts of Ti, Cr, Fe and Co between gases by 0.45 eV on average, or 18% (HSE06 by 0.30 eV). The scale of Hf is set in a metallic crystal, and carries over to other materials less well. On such scales r²SCAN's binding energies of gases were off from measurements by -0.1 to +0.1 eV for Sn, -1.2 to -0.3 eV for Ti, -1.1 to -0.3 eV for Cr, +0.3 to +0.4 eV for Fe and +0.2 to +0.9 eV for Co (at most 0.3%), and no other element was tested. A distance between such a line and another element's has that error too, and shifts between like compounds should be surer. On the molecules by which we chose the PAW files, r²SCAN's shifts differed on average from those of all-electron PySCF, whose whole core relaxes, by 0.04 eV for Hf (2%; 3 molecules; 0.25 eV in the final-state part alone), 0.08 eV for Br (3%; 4 molecules; 0.01 eV in the final-state part alone), 0.03 eV for O (2%; 8 molecules; 0.05 eV in the final-state part alone) and 0.18 eV for Si (7%; 6 molecules; 0.11 eV in the final-state part alone). In tests on a few insulators and semiconductors, a line moved by 0.03 eV on average and 0.16 at most with the holes twice as far apart, at the same coverage (21 holes, in PBEsol); by 0.03 eV on average and 0.10 at most with a thicker slab (9 holes, in PBEsol); by 0.01 eV on average and 0.08 at most with a finer k-mesh (15 holes, in PBEsol); by 0.03 eV on average and 0.13 at most with a cutoff of 600 eV and exact projectors (9 holes, in r²SCAN). Between our thin slabs of one compound, the distance of the substrate's own lines from each other varies by up to about 0.4 eV (0.7 in SrTiO₃). No shift of a surface species from a free molecule was checked against measurements, and such a one also has the error of the face's vacuum level. The lines are for this coverage, and include the field of the species in the other cells. In three PBEsol tests outside metals, a quarter of the coverage moved a line by 0.14 to 0.37 eV, or 14 to 27% of the species' change to the vacuum level. A line also depends on its structure: bonds 0.02 Å shorter moved one molecule's Hf 4f by 0.22 eV.", "substrate": {"about": "Its own lines are of a hole on one atom near the clean slab's middle, which is only 4 Å under its outermost atoms, moved by their initial-state shifts to the mean of that element's atoms there.", "binding_energy_eV": {"Si 2p3/2": {"r²SCAN": 108.64, "HSE06": 108.69, "PBEsol": 108.4}, "O 1s": {"r²SCAN": 537.97, "HSE06": 537.95, "PBEsol": 537.94}}, "electronic_permittivity_in_the_slab's_middle_in_r²SCAN": 2.2, "change_of_the_vacuum_level_from_the_clean_face's_in_r²SCAN_eV": 0.66}, "lines": [{"line": "Hf 4f7/2", "atom": "Hf1", "which_is": "Hf in HfBr4, bonded to 4 Br, and to 2 O of the surface", "atoms_like_it_with_itself": 1, "bond_lengths_ang": {"Br": [2.46, 2.52, 2.57, 2.59], "surface O": [2.26, 2.47]}, "height_over_the_clean_face's_outermost_heavy_atom_ang": 1.6, "binding_energy_eV": {"r²SCAN": 23.12, "HSE06": 23.14, "PBEsol": 22.68}, "shifts": [{"from": "free HfBr4's Hf bonded to 4 Br", "eV": {"r²SCAN": -0.76, "HSE06": -0.73, "PBEsol": -0.82}, "initial-state_part_in_r²SCAN_eV": -0.13, "final-state_part_in_r²SCAN_eV": -0.63}], "in_r²SCAN": {"bader_charge_without_and_with_the_hole_e": [2.33, 2.25], "species'_gain_of_bader_electrons_with_the_hole": 0.17, "correction_for_the_hole's_images_already_included_eV": 2.26}}, {"line": "Br 3d5/2", "atom": "Br2", "which_is": "Br in HfBr4, bonded to Hf", "atoms_like_it_with_itself": 4, "bond_lengths_ang": {"Hf": [2.57]}, "hydrogen_bonds": ["accepted from O, 2.34 Å from the H"], "height_over_the_clean_face's_outermost_heavy_atom_ang": 1.2, "binding_energy_eV": {"r²SCAN": 74.51, "HSE06": 74.53, "PBEsol": 74.54}, "shifts": [{"from": "free HfBr4's Br bonded to Hf", "eV": {"r²SCAN": -1.67, "HSE06": -1.68, "PBEsol": -1.65}, "initial-state_part_in_r²SCAN_eV": -0.94, "final-state_part_in_r²SCAN_eV": -0.73}], "in_r²SCAN": {"bader_charge_without_and_with_the_hole_e": [-0.6, 0.09], "species'_gain_of_bader_electrons_with_the_hole": 0.11, "range_of_the_like_atoms'_initial-state_shifts_from_this_one_eV": [-0.01, 0.16], "correction_for_the_hole's_images_already_included_eV": 2.2}}, {"line": "O 1s", "atom": "O3", "which_is": "surface O bonded to H and Si, and to Hf of the species", "atoms_like_it_with_itself": 1, "bond_lengths_ang": {"H": [0.97], "Si": [1.67], "species Hf": [2.47]}, "hydrogen_bonds": ["donated to Br, 2.49 Å from the H"], "height_over_the_clean_face's_outermost_heavy_atom_ang": -0.3, "binding_energy_eV": {"r²SCAN": 539.01, "HSE06": 539.0, "PBEsol": 538.88}, "shifts": [{"from": "the substrate's own line", "eV": {"r²SCAN": 1.04, "HSE06": 1.05, "PBEsol": 0.93}, "initial-state_part_in_r²SCAN_eV": 1.14, "final-state_part_in_r²SCAN_eV": -0.1}], "in_r²SCAN": {"bader_charge_without_and_with_the_hole_e": [-1.47, -0.94], "correction_for_the_hole's_images_already_included_eV": 2.11}}, {"line": "O 1s", "atom": "O4", "which_is": "surface O bonded to H and Si, and to Hf of the species", "atoms_like_it_with_itself": 1, "bond_lengths_ang": {"H": [0.99], "Si": [1.7], "species Hf": [2.26]}, "hydrogen_bonds": ["donated to O, 1.95 Å from the H"], "height_over_the_clean_face's_outermost_heavy_atom_ang": -0.1, "binding_energy_eV": {"r²SCAN": 539.35, "HSE06": 539.36, "PBEsol": 539.22}, "shifts": [{"from": "the substrate's own line", "eV": {"r²SCAN": 1.38, "HSE06": 1.41, "PBEsol": 1.28}, "initial-state_part_in_r²SCAN_eV": 1.51, "final-state_part_in_r²SCAN_eV": -0.13}], "in_r²SCAN": {"bader_charge_without_and_with_the_hole_e": [-1.49, -0.92], "correction_for_the_hole's_images_already_included_eV": 2.1}}], "agreement_of_the_functionals": {"shifts_whose_sign_they_agree_on": 4, "shifts_whose_sign_they_disagree_on": 0, "their_mean_span": "0.09 eV, or 8% of the shifts' mean size"}, "clean_face's_top_atoms'_binding_energies_in_r²SCAN_eV": ["O bonded to H and Si, 0.3 Å deep: 538.52", "O bonded to 2 Si, 1.3 Å deep: 538.13", "O bonded to 2 Si, 1.9 Å deep: 538.04", "O bonded to 2 Si, 2.9 Å deep: 537.98"], "structure": {"about": "In Å, with z along the outward normal. The atoms with lines are numbered, and the rest of the species and the slab's nearest atoms follow.", "cell_ang": [[12.857, 0.0, 0.0], [-2.052, 12.692, 0.0], [0.0, 0.0, 22.0]], "atoms": ["Hf1 0.00 0.00 0.00", "Br2 0.60 2.48 -0.34", "O3 -1.58 -0.11 -1.90", "O4 1.50 -0.20 -1.67", "Br 1.53 -0.25 1.91", "Br -2.21 0.55 1.08", "Br -0.42 -2.55 -0.11", "H -2.37 0.10 -1.36", "H 1.77 -1.15 -1.80", "Si -1.91 -0.81 -3.38", "Si 1.89 0.72 -3.04", "H 1.36 -3.25 -1.32", "H -1.58 3.07 -0.92", "O 2.11 -0.41 -4.16", "O -1.41 0.25 -4.48", "O 0.59 1.59 -3.39", "O -1.07 -2.18 -3.50", "O -3.46 -1.17 -3.55", "O 3.17 1.68 -2.89", "O 1.97 -3.07 -2.07", "O -2.29 3.41 -1.50", "Si -0.62 1.67 -4.46", "O 4.30 -1.56 -3.32", "Si 3.19 -1.58 -4.49"]}, "run_times": ["the ground state of a slab in VASP, in PBEsol and then r²SCAN and then HSE06, with its answer to a field (117 atoms): 1,227 s on 16 vCPUs (AMD EPYC).", "a core hole of a slab in VASP, in PBEsol and then r²SCAN and then HSE06, 4 runs (117 atoms): 722 to 1,034 s each on 16 vCPUs (AMD EPYC)."]}